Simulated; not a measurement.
{"formula": "AgHg2F6", "space_group": "P4_2/mnm", "property": "magnetic ground state among collinear orders", "method": {"name": "r²SCAN", "program": "dft", "known_error": "On insulators without a U in our tests, it told rightly whether a magnet has a net moment or is an antiferromagnet in 124 of 135, missed measured ordered moments by 0.4 μB on average, and gave an order to 9 of 22 that really have none. Its competing phases and elements may have used any of our builds. Put on one zero, their energies agreed within 0.13 meV per atom in nine of ten, but about one magnetic run in fifty ended in another state."}, "notes": ["The moments are spins alone, and a site's is that within a sphere whose radius is about 0.4 of its atom's shortest bond.", "A label such as F1 counts that element's sites, in the structure's order.", "The values with spin–orbit coupling rest on a further run, with no atom moved and the spins started along c. All the others leave it out."], "caution": "Some of these results are doubtful; see the notes after them.", "values": {"magnetic_order": "antiferromagnetic", "kind_of_order_is_decided_in_this_method": true, "net_moment_μB_per_formula_unit": 0.0, "site_moments_μB": {"Ag": [0.54, -0.54], "F1": [0.11, -0.11]}, "with_spin_orbit": {"sizes_of_spin_moments_μB": {"Ag": 0.53}}, "without_it_on_the_same_k_points": {"sizes_of_spin_moments_μB": {"Ag": 0.54}}, "list_of_orders": [{"order": "the ground state's order (spins opposed in all of the Ag–Ag pairs at 4.97 Å and half at 6.77 Å)", "energy_meV_per_magnetic_atom": -10.9}, {"order": "spins opposed in half of the Ag–Ag pairs at 4.97 Å and half at 6.77 Å", "energy_meV_per_magnetic_atom": -8.9}, {"order": "spins opposed in none of the Ag–Ag pairs at 4.97 Å and all at 6.77 Å", "energy_meV_per_magnetic_atom": -0.5}, {"order": "spins opposed in none of the Ag–Ag pairs at 4.97 Å and half at 6.77 Å", "energy_meV_per_magnetic_atom": -0.3}, {"order": "parallel spins", "energy_meV_per_magnetic_atom": 0}]}, "structure": {"cell": {"a": 4.974, "c": 11.551}, "sites": [["Ag", "2a", 0, 0, 0], ["Hg", "4e", 0, 0, 0.3343], ["F", "4f", 0.2911, 0.2911, 0], ["F", "8j", 0.3033, 0.3033, 0.3374]], "relaxed_in": "r²SCAN", "starting_structure": "a calculated one from the Alexandria database"}, "ground_state": {"method": "r²SCAN", "program": "dft", "energy_above_hull_meV_per_atom": 56}, "notes_on_the_results": {"notes": ["By their coarse meshes of k-points, the list's energies can be several meV off.", "Spins are opposed in all of the Ag–Ag pairs at 4.97 Å and in half at 6.76 Å. The spins form alternating (110) layers, 3.5 Å apart.", "This is the lowest state found from six collinear starts. The list's distances and energies, per Ag, are from rougher runs with fewer k-points, on the structure relaxed from parallel spins. With the two compared states relaxed and with the full k-points, this state lies 11.0 meV per Ag below parallel spins. The list leaves out the state without moments, which lies at +197.", "Without a U, the gap in r²SCAN of a compound with moments on an open d shell can be several times too narrow."]}}